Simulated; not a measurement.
{"formula": "AlTaO4", "space_group": "P2_1/c", "property": "phonon spectrum", "method": {"name": "harmonic phonons by finite displacements in r²SCAN", "program": "The DFT code for the forces and phonopy 4.13 for the interpolation, with our own scripts for the force constants and sums", "known_error": "In our tests of r²SCAN on insulators without moments, the highest optical frequency at Γ, without any longitudinal shift, was typically 1.3% from the measured one (91 crystals) and the entropy at 298 K 1.2% (62), with nine in ten within about 6 and 4%, but one soft polar mode was 30% too low."}, "notes": ["The force constants are from frozen waves at 10 distinct wavevectors, on a superlattice that is at least 10 Å across.", "The LO–TO splitting is from Born charges and ε∞ found by perturbation theory with r²SCAN.", "The sums over the modes are given whether or not the crystal survives to each temperature, and leave out anharmonicity and thermal expansion.", "An instability between the calculated wavevectors could be missed, as could a weak one to a uniform strain.", "The Debye temperature is that of a Debye spectrum with the same mean frequency, and can lie far from the usual one, which rests on the sound waves.", "The dispersion's lines are in the reciprocal axes of the conventional cell, and run from Γ up to the wave that doubles the primitive cell. A point with * is interpolated, which is least sure for the lowest branches, and can make a real mode imaginary. At ζ = 0 the longitudinal modes have their shift for that direction.", "Wavevectors q are in the reciprocal axes of the conventional cell.", "The values leave out spin–orbit coupling.", "The remaining notes are on the crystal's structure and ground state.", "The gap in r²SCAN is typically 20 to 30% too narrow, by our tests."], "structure": {"cell": {"a": 5.416, "b": 4.599, "c": 5.479, "beta": 114.49}, "sites": [["Al", "2a", 0, 0, 0], ["Ta", "2d", 0.5, 0, 0.5], ["O", "4e", 0.1497, 0.2009, 0.3477], ["O", "4e", 0.3404, 0.6884, 0.6437]], "relaxed_in": "r²SCAN", "starting_structure": "a calculated one from the Alexandria database"}, "values": {"has_imaginary_modes": false, "highest_frequency_cm-1": 894, "optical_frequencies_at_gamma_cm-1": [76, 95, 120, 131, 158, 200, 252, 289, 305, 327, 328, 334, 334, 338, 389, 398, 430, 445, 469, 477, 496, 517, 535, 551, 579, 586, 629, 643, 655, 662, 690, 745, 894], "frequencies_at_zone_boundary_cm-1": {"q = (1/2, 1/2, 1/2)": [47, 47, 89, 89, 156, 156, 216, 216, 283, 283, 307, 307, 324, 324, 353, 353, 364, 364, 395, 395, 415, 415, 483, 483, 535, 535, 557, 557, 626, 626, 666, 666, 698, 698, 859, 859], "q = (0, 1/2, 1/2)": [49, 49, 143, 143, 219, 219, 242, 242, 270, 270, 271, 271, 322, 322, 339, 339, 412, 412, 414, 414, 434, 434, 462, 462, 480, 480, 571, 571, 593, 593, 679, 679, 707, 707, 869, 869], "q = (1/2, 0, 0)": [51, 63, 155, 169, 192, 203, 218, 229, 235, 237, 247, 266, 341, 352, 360, 364, 373, 392, 412, 414, 433, 440, 455, 471, 495, 509, 557, 586, 620, 623, 676, 690, 704, 747, 829, 891], "q = (0, 0, 1/2)": [104, 104, 123, 123, 183, 183, 219, 219, 275, 275, 286, 286, 317, 317, 354, 354, 396, 396, 409, 409, 443, 443, 478, 478, 530, 530, 581, 581, 606, 606, 670, 670, 723, 723, 862, 862], "q = (0, 1/2, 0)": [105, 105, 116, 116, 173, 173, 206, 206, 268, 268, 281, 281, 313, 313, 347, 347, 369, 369, 425, 425, 450, 450, 483, 483, 498, 498, 569, 569, 600, 600, 666, 666, 723, 723, 873, 873], "q = (1/2, 1/2, 0)": [109, 109, 141, 141, 162, 162, 218, 218, 266, 266, 297, 297, 341, 341, 366, 366, 373, 373, 390, 390, 455, 455, 474, 474, 508, 508, 558, 558, 620, 620, 652, 652, 732, 732, 852, 852], "q = (1/2, 0, 1/2)": [115, 115, 132, 132, 168, 168, 206, 206, 280, 280, 318, 318, 332, 332, 357, 357, 383, 383, 407, 407, 438, 438, 472, 472, 531, 531, 570, 570, 599, 599, 686, 686, 715, 715, 871, 871]}, "dispersion_cm-1": {"(ζ, 0, 0)": {"ζ = 0": [0, 0, 0, 76, 95, 120, 147, 158, 200, 277, 289, 325, 327, 328, 334, 338, 366, 398, 428, 430, 445, 469, 477, 515, 535, 548, 551, 579, 629, 643, 653, 655, 690, 745, 835, 894], "ζ = 1/4*": [46, 54, 123, 124, 138, 162, 163, 187, 221, 270, 283, 286, 334, 340, 345, 358, 367, 379, 426, 427, 441, 454, 487, 494, 502, 524, 556, 589, 607, 643, 660, 678, 697, 747, 832, 893], "ζ = 1/2": [51, 63, 155, 169, 192, 203, 218, 229, 235, 237, 247, 266, 341, 352, 360, 364, 373, 392, 412, 414, 433, 440, 455, 471, 495, 509, 557, 586, 620, 623, 676, 690, 704, 747, 829, 891]}, "(0, ζ, 0)": {"ζ = 0": [0, 0, 0, 80, 95, 131, 158, 161, 218, 252, 301, 305, 328, 334, 334, 338, 389, 398, 430, 435, 452, 469, 496, 511, 517, 535, 567, 579, 586, 643, 655, 662, 690, 745, 843, 894], "ζ = 1/4*": [76, 81, 97, 113, 134, 152, 159, 190, 233, 261, 285, 304, 326, 326, 336, 338, 376, 383, 425, 438, 451, 464, 494, 498, 502, 518, 566, 574, 597, 622, 630, 692, 702, 734, 851, 889], "ζ = 1/2": [105, 105, 116, 116, 173, 173, 206, 206, 268, 268, 281, 281, 313, 313, 347, 347, 369, 369, 425, 425, 450, 450, 483, 483, 498, 498, 569, 569, 600, 600, 666, 666, 723, 723, 873, 873]}, "(0, 0, ζ)": {"ζ = 0": [0, 0, 0, 76, 120, 126, 158, 183, 200, 252, 289, 326, 327, 328, 334, 338, 367, 398, 430, 445, 445, 469, 477, 517, 535, 551, 575, 579, 629, 636, 643, 655, 690, 745, 829, 894], "ζ = 1/4*": [64, 65, 108, 118, 139, 160, 176, 210, 220, 269, 280, 314, 327, 331, 337, 351, 366, 390, 425, 427, 452, 456, 482, 503, 528, 546, 577, 582, 601, 622, 647, 687, 689, 743, 835, 889], "ζ = 1/2": [104, 104, 123, 123, 183, 183, 219, 219, 275, 275, 286, 286, 317, 317, 354, 354, 396, 396, 409, 409, 443, 443, 478, 478, 530, 530, 581, 581, 606, 606, 670, 670, 723, 723, 862, 862]}}, "density_of_states": {"bin_width_cm-1": 50, "percent_of_modes": [1, 4, 7, 6, 6, 8, 10, 9, 9, 8, 5, 6, 5, 5, 5, 0, 1, 4]}, "mean_frequency_cm-1": 416, "mean_frequency_by_element_cm-1": {"Al": 372, "Ta": 173, "O": 487}, "debye_temperature_of_the_mean_frequency_K": 797, "widest_gap_cm-1": 77, "branch_groups": [{"branches": 34, "range_cm-1": [0, 748], "kinetic_energy_percent": {"O": 65, "Ta": 18, "Al": 17}}, {"branches": 2, "range_cm-1": [825, 894], "kinetic_energy_percent": {"O": 94}}], "zero_point_energy_meV_per_atom": 77.3, "vibrational_free_energy_meV_per_atom": {"50 K": 77, "100 K": 76, "200 K": 69, "298 K": 56, "600 K": -18, "1000 K": -170}, "vibrational_entropy_J_per_K_mol_atoms": {"50 K": 0.9, "100 K": 3.3, "200 K": 9.8, "298 K": 16.0, "600 K": 30.3, "1000 K": 42.3}, "isochoric_heat_capacity_J_per_K_mol_atoms": {"50 K": 1.9, "100 K": 5.8, "200 K": 13.2, "298 K": 17.7, "600 K": 22.6, "1000 K": 24.0}, "isochoric_specific_heat_at_298_K_J_per_g_K": 0.391, "mean_on_site_force_constant_N_per_m": {"Al": 254, "Ta": 500, "O": 257}, "rms_displacement_along_one_axis_at_298_K_Å": {"Al": 0.065, "Ta": 0.06, "O": 0.068}, "rms_displacement_along_one_axis_at_0_K_Å": {"Al": 0.045, "Ta": 0.028, "O": 0.051}, "rms_displacement_by_axis_at_298_K_Å": {"Al": {"a": 0.061, "b": 0.07, "c": 0.07}, "Ta": {"a": 0.059, "b": 0.063, "c": 0.064}, "O": {"a": 0.067, "b": 0.07, "c": 0.069}}}, "measured": ["Measured on TaAlO4 (C2/m): heat capacity 97.08 J/(mol K), or 16.18 J/(K·mol of atoms) (polycrystal, 273 K, DSC).", "Measured on TaAlO4 (C2/m): heat capacity 97.08 J/(mol K) (polycrystal, 273 K, DSC)."], "ground_state": {"method": "r²SCAN", "program": "dft", "energy_above_hull_meV_per_atom": 64, "magnetic_order": "none"}, "notes_on_the_results": {"notes": ["The optical frequencies at Γ are without the shift of the longitudinal modes, which takes none above the highest.", "The zone's boundary is listed only where a wave doubles the cell. The softest mode there has 97% of its kinetic energy on Ta. Ta moves furthest.", "The remaining notes are on the crystal's structure and ground state.", "The crystal lies 64 meV per atom above another structure of this formula, a measured one (COD 9004254) in space group Pbcn."]}, "run_times": {"this_property": ["r²SCAN single point, 25 runs (12 atoms, 128 k-points): 15 to 29 s each on 4 vCPUs (Intel Xeon), summing to 10 min.", "r²SCAN single point, 102 runs: from 6 s (24 atoms, 64 k-points) to 45 s (48 atoms, 32 k-points) on 16 vCPUs, summing to 27 min.", "r²SCAN DFPT permittivity and Born charges with their ground state (12 atoms, 120 k-points, further k-points of its own for the field's response): 11 s on 16 vCPUs (Intel Xeon).", "phonopy, phonon spectrum and thermal properties from given force constants (12 atoms): 10 s on 4 vCPUs (Intel Xeon).", "phonopy, phonon density of states from given force constants (12 atoms): 6 s on 4 vCPUs (Intel Xeon).", "phonopy, phonon dispersion from given force constants (12 atoms): 1 s on 4 vCPUs (Intel Xeon).", "Together these used 7.9 vCPU-hours."]}}